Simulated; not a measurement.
{"defect": "a vacancy of O", "passivant": "2 H", "place": "0.6 Å into the Si from interface 2, Si(001) under Si₄O₅N₂", "stack": "Si₄O₅N₂ on Si(001)", "series": ["the passivants of one O vacancy (at O121, a vacancy of O) in a stack of Si₄O₅N₂ on Si(001), by the passivant"], "model": "The clean cell has 236 atoms and is 11.5 × 11.5 Å in the plane. It repeats 18 Å of Si and 11 Å of amorphous Si₄O₅N₂, with no vacuum. In the plane the Si has r²SCAN's lattice constant (a = 5.444 Å). The film is one small, fully bonded network of about 2.4 g/cm³, which stands in for the glass. The channel's atoms with one, two and three bonds to O or N number 4, 4 and 1 at interface 1, and 4, 5 and 3 at interface 2. The cell is one of 48 networks that were annealed by switching bonds under a model of springs, with six H atoms on chosen sorts of site. The learned potential PET-MAD relaxed the lowest, and r²SCAN chose among eight for a low energy, a clean gap, a small field in the channel and a usual density. The cell was aged until 47 anneals and pushes with PET-MAD proposed nothing that r²SCAN put 0.01 eV lower. r²SCAN then relaxed its atoms and its period. A real interface has many local structures, and this is only one.", "method": "Plane-wave PAW DFT in our DFT code, with waves that fade out about a cutoff of 510 eV and end at 561, the one k-point (¼, ¼, ¼) and 0.01 eV of Gaussian smearing. The meta-GGA r²SCAN and the screened hybrid HSE06 each relaxed all the atoms, at a fixed lattice. The learned potential PET-MAD, which knows no charge, relaxed 46 starts of the bare defect and 52 with the passivant, and proposed their forms. Rough neutral single points, and then the relaxed states' orbitals, suggested which charges could be stable with the Fermi level between about -1.6 and 2.7 eV on HSE06's scale below. No charge past ±4 was tried, nor past ±2 in a cell that differs from the clean one only by an O atom or an added H. r²SCAN relaxed the likeliest forms, and any that were built by rule, with the charge +2, +1 or 0 when bare and +2, +1 or 0 with the passivant. In each charge that the bare defect or the passivated one held, it also relaxed any new form among the lowest two that another learned potential found from those forms and 32 or more distortions. For the bare and the passivated defect that search had two rounds, whose starts and forms are counted together, repeats included. The second had more and other distortions, and handed up to twice as many forms to r²SCAN. HSE06 relaxed the lowest of them, and further starts. Each charge's lowest state was then solved again with a free spin and a search for lower electronic states. A charge counts only if it stays at the defect, and its periodic images are removed by this study's own solution of Komsa and Pasquarello's model for layered dielectrics. The single points are only of the charges that HSE06 holds. So small a cell can't show a shallow level. A layer's band edges are calculated apart, in the same functional on a k-mesh, and lined up by the potential at its inner atoms. They are the bulk material's, and lack a thin layer's confinement, though a monolayer's are those of the lone sheet. A crystal's have r²SCAN's shift from spin–orbit coupling, which nothing else has, and a glass's lie in the tails of its bands. No energy has vibrations or temperature.", "known_errors": "Against 10 measured activation energies of H₂'s reaction with dangling bonds and of the H's loss, with zero-point terms, HSE06 was 0.35 eV off on average (16% of their size). That missed our marks, but beat predicting no change between like cases. The others' mean misses were: HISS 0.36 eV (17%), r²SCAN 0.39 eV (18%). At the Si and Ge of a channel, its barriers counted from H₂ in the gas were on average 0.33 eV too low (21%), and its energies to free an H atom 0.48 eV too high (18%). Some of the measured barriers count from H₂ dissolved in the oxide, which could move that first error by 0.1 eV (6%) either way. Those are all in Si, SiGe, SiC or SiO₂, and no other material's, passivant's or step's energy was checked. r²SCAN's anharmonic X–H stretches were on average 2.6% from 12 measured ones, some of them on free surfaces. That failed our check, as it did no better between like cases than predicting no change. Against 10 measured levels of dangling bonds at Si and SiC under SiO₂, HSE06 was 0.58 eV off on average (28% of the gap). That failed our check, as it did no better between like cases than predicting no change. On Si its +1/0 levels were on average 0.31 eV too low (28%), and its 0/−1 levels 0.13 eV too high (12%). On SiC those of a C adatom over a second-layer C, which may not be the measured centre, were 2.01 eV too high (62%). Against 46 measured levels of main-group defects in bulk crystals, placed in the middle of such stacks' channels, HSE06 gave a value for 43, and was 0.13 eV off on average (7% of the gap). That missed our marks, but beat predicting no change between like cases. Against 24 measured levels of transition metals placed likewise, HSE06 was 0.18 eV off on average (13% of the gap). That passed our check. Against 9 measured levels in insulators, which are less surely assigned, HSE06 gave a value for 7, and was 0.54 eV off on average (8% of the insulator's calculated gap), mostly too low. That missed our marks, but beat predicting no change between like cases. Against 36 measured valence offsets at insulators, HSE06 was 0.73 eV off on average (36% of their size), mostly too low. That missed our marks, but beat predicting no change between like cases. HSE06's isotropic hyperfine couplings were a median of 22% from 9 measured ones. That missed our marks, but beat predicting no change between like cases. A 4×4 k-mesh moved r²SCAN's formation energies of seven defects by up to 0.03 eV (about 1%) in a stack on Si that is 12 Å wide, and a Si vacancy's by 0.18 eV (about 5%) in one of 11 Å. The search for forms had one round unless the method says two, and it can miss a lower one, above all in a glass. After one round, a harder search put some charge over 0.1 eV lower in r²SCAN in 18 of 70 random defects, by 0.55 eV on average (19% of those formation energies) and up to 1.3. After two, a third round did so in 8 of 50 others, by 0.47 eV on average (23% of those formation energies) and up to 1.0. A state with fewer than two unpaired electrons had our DFT code's light search for lower electronic states, and its standard one lowered none of 180 such states. In 139 defects, VASP's r²SCAN levels on the same structures differed by 0.02 eV on average (0.8% of the first layer's HSE06 gap). In 73 cases drawn at random, a wider search from another seed found a passivated form over 0.1 eV lower in r²SCAN for 21, by up to 3.44 eV (74% of its binding energy). In 69 cases, VASP's r²SCAN binding energy on the same structures differed by 0.03 eV on average (0.5%).", "notes": ["The lone interstitial: In HSE06's charge +1 it brings the new bonds Si75–H237 and Si84–H237. In HSE06's charge −1 it brings the new bond Si75–H237.", "Bare: In r²SCAN charge 0 lies 0.84 eV lower, by its relaxation alone, once the defect has moved to a site nearby, which isn't counted here.", "Bare: Other charges were tried only in r²SCAN, which gave none that HSE06 took up. This cell can't show a shallow level.", "With the passivant: In r²SCAN charge 0 lies 0.41 eV lower, by its relaxation alone, once the defect has moved to a site nearby, which isn't counted here.", "With the passivant: At a level outside the gap of Si, one of the two charges would in time give its carrier to those bands. It stays at the defect here, since this thin cell's gap is wider or its own atoms hold it.", "The interstitial H that some binding energies count from isn't at the named place in every charge. In HSE06 its charge −1 lies 7.4 Å into the Si."], "conventions": "Edges, levels and orbitals count from each functional's own valence edge of Si, where that layer comes nearest to the bare defect, though a lone interstitial inside that layer counts from the edge at its own place. A built-in field makes that edge vary with depth, which moves any energy that changes the charge. A binding energy is what it takes to remove the passivant, and a reaction energy is negative where passivation gives energy off. An energy at an edge or at mid-gap has the Fermi level there in Si, and each defect in its lowest held charge. Atoms keep their numbers in the clean stack, added ones follow those, and z runs across the layers. Each near atom is at its periodic image nearest the defect, so a bond may cross the cell's edge. An IAO charge is an atom's charge in our DFT code's intrinsic atomic orbitals.", "band_edges_eV": {"HSE06": {"Si": {"valence": 0.0, "conduction": 1.13}, "amorphous Si₄O₅N₂": {"valence": -2.21, "conduction": 3.79}}, "HISS": {"Si": {"valence": 0.0, "conduction": 1.41}, "amorphous Si₄O₅N₂": {"valence": -2.55, "conduction": 4.32}}, "TASK": {"Si": {"valence": 0.0, "conduction": 1.0}, "amorphous Si₄O₅N₂": {"valence": -2.14, "conduction": 4.49}}, "r²SCAN": {"Si": {"valence": 0.0, "conduction": 0.76}, "amorphous Si₄O₅N₂": {"valence": -1.81, "conduction": 3.23}}, "G₀W₀ from HSE06, in the bulk crystal, on HSE06's scale, with no like correction to the defect's levels": {"known_error": "G₀W₀'s edges aren't shown to be better than the hybrids'. It has no vertex terms or vibrations, its gap of Si is 1.41 eV, or 26% over the 1.12 measured at room temperature, and a start from r²SCAN made seven crystals' gaps 6 to 15% narrower.", "Si": {"valence": -0.55, "conduction": 0.86}}}, "binding_energy_eV": {"against 2 free H atoms": {"with both in charge 0": {"HSE06": 4.41, "HISS": 4.57, "r²SCAN": 4.61}, "at the valence edge": {"HSE06": 4.41, "HISS": 4.57, "r²SCAN": 4.61}, "at mid-gap": {"HSE06": 4.41, "HISS": 4.57, "r²SCAN": 4.61}, "at the conduction edge": {"HSE06": 4.41, "HISS": 4.57, "r²SCAN": 4.61}}, "against 2 separate atoms of interstitial H, as found at one place 5.5 Å into the Si": {"at the valence edge, where HSE06 gives that the charge +1": {"HSE06": 1.3, "r²SCAN": 1.77}, "at mid-gap, where HSE06 gives that the charge +1": {"HSE06": 2.43, "r²SCAN": 2.53}, "at the conduction edge, where HSE06 gives that the charge −1": {"HSE06": 2.38, "r²SCAN": 2.66}}}, "reaction_energy_at_mid-gap_eV": {"exchanging atoms with H₂ molecules": {"HSE06": 0.12, "HISS": -0.05, "r²SCAN": 0.05}}, "effect on the gap of Si": {"bare, it is neutral across the gap; with the passivant, it is neutral across the gap": ["HSE06", "HISS", "TASK", "r²SCAN"]}, "lowest_held_charges_as_the_Fermi_level_rises_through_that_gap": {"bare": {"HSE06": ["0"], "HISS": ["0"], "TASK": ["0"], "r²SCAN": ["0"]}, "passivated": {"HSE06": ["0"], "HISS": ["0"], "TASK": ["0"], "r²SCAN": ["0"]}}, "charge_transition_levels_eV": {"bare": "No deep level was found.", "passivated": {"+2/+1, which are never the lowest together in HSE06": {"HSE06": 0.58, "HISS": 0.82, "TASK": 0.29, "r²SCAN": 0.27}, "+2/0": {"HSE06": -0.15, "HISS": 0.0, "TASK": -0.53, "r²SCAN": -0.4}, "+1/0, which are never the lowest together in HSE06": {"HSE06": -0.88, "HISS": -0.82, "TASK": -1.35, "r²SCAN": -1.07}}}, "agreement_of_the_functionals": {"spread_of_the_binding_energy_at_mid-gap": "0.20 eV, or 5% of HSE06's binding energy", "all_give_the_reaction_with_the_elements_one_sign": false}, "bare_at_mid-gap_in_HSE06": [{"charge": "0", "net_spin_moment_mu_B": 0, "atoms": [{"atom": "Si3", "bonds_angstrom": {"O120": 1.634, "O232": 1.638, "Si2": 2.368, "Si14": 2.383}, "bond_angles_degrees": [83.2, 101.1, 101.3, 109.1, 120.9, 141.5], "iao_charge": 1.0, "iao_charge_in_the_clean_stack": 1.41}, {"atom": "Si14", "bonds_angstrom": {"Si6": 2.31, "Si23": 2.37, "Si3": 2.383, "Si26": 2.4}, "bond_angles_degrees": [91.4, 102.1, 105.5, 114.7, 117.9, 119.0], "iao_charge": -0.06, "iao_charge_in_the_clean_stack": 0.51}], "distances_across_the_defect_angstrom": {"Si3–Si14": 2.38}, "new_bonds_angstrom": {"Si3–Si14": 2.38}, "largest_move_of_a_host_atom_angstrom": {"within 5 Å": 0.24, "beyond": 0.11}, "included_correction_for_periodic_images_eV": 0.0}], "passivated_in_HSE06": [{"charge": "+2", "net_spin_moment_mu_B": 0, "atoms": [{"atom": "H237", "bonds_angstrom": {"Si14": 1.491}, "iao_charge": -0.14}, {"atom": "H238", "bonds_angstrom": {"Si3": 1.461}, "iao_charge": -0.14}, {"atom": "Si3", "bonds_angstrom": {"H238": 1.461, "O232": 1.6, "O120": 1.618, "O221": 1.778}, "bond_angles_degrees": [101.3, 102.7, 107.1, 107.9, 108.3, 127.7], "iao_charge": 1.46, "iao_charge_in_the_clean_stack": 1.41}, {"atom": "Si14", "bonds_angstrom": {"H237": 1.491, "Si6": 2.331, "Si26": 2.339, "Si23": 2.361}, "bond_angles_degrees": [90.2, 98.6, 105.7, 110.5, 123.8, 128.5], "iao_charge": 0.12, "iao_charge_in_the_clean_stack": 0.51}, {"atom": "Si2", "bonds_angstrom": {"H122": 1.473, "O233": 1.845, "Si11": 2.344, "Si10": 2.348}, "bond_angles_degrees": [97.8, 107.0, 109.9, 112.3, 114.3, 114.8], "iao_charge": 0.54, "iao_charge_in_the_clean_stack": 0.04}], "distances_across_the_defect_angstrom": {"Si3–Si14": 3.16}, "new_bonds_angstrom": {"Si2–O233": 1.84, "Si3–O221": 1.78, "Si3–H238": 1.46, "Si14–H237": 1.49}, "broken_bonds_angstrom": {"Si2–Si3": 4.17}, "largest_move_of_a_host_atom_angstrom": {"within 5 Å": 1.1, "beyond": 0.57}, "included_correction_for_periodic_images_eV": 0.4}, {"charge": "+1", "net_spin_moment_mu_B": 1, "atoms": [{"atom": "H237", "bonds_angstrom": {"Si6": 1.615, "Si14": 1.744}, "bond_angles_degrees": [159.8], "iao_charge": -0.12}, {"atom": "H238", "bonds_angstrom": {"Si3": 1.472}, "iao_charge": -0.13}, {"atom": "Si3", "bonds_angstrom": {"H238": 1.472, "O232": 1.597, "O120": 1.742, "Si2": 2.301}, "bond_angles_degrees": [98.5, 105.1, 110.8, 111.3, 113.6, 116.4], "iao_charge": 1.05, "iao_charge_in_the_clean_stack": 1.41}, {"atom": "Si14", "bonds_angstrom": {"H237": 1.744, "O120": 1.83, "Si26": 2.32, "Si23": 2.332}, "bond_angles_degrees": [100.0, 100.9, 105.2, 113.9, 115.7, 121.0], "iao_charge": 0.43, "iao_charge_in_the_clean_stack": 0.51}, {"atom": "Si6", "bonds_angstrom": {"H237": 1.615, "N142": 1.734, "Si156": 2.245, "Si15": 2.286}, "bond_angles_degrees": [96.4, 99.5, 106.2, 109.8, 113.9, 126.6], "iao_charge": 0.41, "iao_charge_in_the_clean_stack": 0.31}], "distances_across_the_defect_angstrom": {"Si3–Si14": 2.79}, "new_bonds_angstrom": {"Si3–H238": 1.47, "Si6–H237": 1.62, "Si14–O120": 1.83, "Si14–H237": 1.74}, "broken_bonds_angstrom": {"Si6–Si14": 3.31}, "largest_move_of_a_host_atom_angstrom": {"within 5 Å": 0.85, "beyond": 0.18}, "hirshfeld_spins": {"Si14": 0.31, "Si6": 0.14, "Si12": 0.06}, "hyperfine_couplings_MHz": [{"atom": "Si14", "isotope": "Si-29", "isotropic": -509.7, "principal_values": [-595.7, -469.6, -463.8]}, {"atom": "Si6", "isotope": "Si-29", "isotropic": -140.3, "principal_values": [-187.3, -117.7, -115.8]}, {"atom": "O120", "isotope": "O-17", "isotropic": -103.6, "principal_values": [-109.4, -101.2, -100.3]}, {"atom": "Si12", "isotope": "Si-29", "isotropic": -67.5, "principal_values": [-80.3, -61.6, -60.5]}], "localised_orbitals": [{"eV": 0.07, "spin": "up", "filling": 1.0, "share_on_the_near_atoms": 0.7, "largest_shares": {"Si14": 0.23, "H237": 0.12, "Si6": 0.09, "Si12": 0.05}}, {"eV": 1.13, "spin": "down", "filling": 0.0, "share_on_the_near_atoms": 0.56, "largest_shares": {"Si14": 0.16, "H237": 0.08, "Si6": 0.08, "Si12": 0.08}}], "included_correction_for_periodic_images_eV": 0.08}, {"charge": "0", "net_spin_moment_mu_B": 0, "atoms": [{"atom": "H237", "bonds_angstrom": {"Si14": 1.474}, "iao_charge": -0.08}, {"atom": "H238", "bonds_angstrom": {"Si3": 1.471}, "iao_charge": -0.15}, {"atom": "Si3", "bonds_angstrom": {"H238": 1.471, "O232": 1.604, "O120": 1.642, "Si2": 2.296}, "bond_angles_degrees": [101.6, 106.2, 107.9, 113.2, 113.6, 114.4], "iao_charge": 1.11, "iao_charge_in_the_clean_stack": 1.41}, {"atom": "Si14", "bonds_angstrom": {"H237": 1.474, "Si26": 2.325, "Si6": 2.341, "Si23": 2.386}, "bond_angles_degrees": [95.6, 97.5, 104.1, 107.8, 126.5, 127.7], "iao_charge": 0.08, "iao_charge_in_the_clean_stack": 0.51}], "distances_across_the_defect_angstrom": {"Si3–Si14": 3.23}, "new_bonds_angstrom": {"Si3–H238": 1.47, "Si14–H237": 1.47}, "largest_move_of_a_host_atom_angstrom": {"within 5 Å": 0.34, "beyond": 0.14}, "included_correction_for_periodic_images_eV": 0.0, "near_atoms_angstrom": {"H238": [-0.78, 0.08, -0.62], "H237": [0.96, -0.01, 0.58], "Si3": [-1.0, 1.45, -0.11], "Si14": [0.41, -0.88, 1.63], "O120": [0.04, 1.88, 1.08], "O221": [1.44, 0.49, -1.93], "Si6": [-0.11, -2.72, 0.29], "O232": [-0.59, 2.47, -1.28], "N142": [-1.58, -2.48, -0.66], "N130": [0.29, -1.84, -2.61], "Si23": [-1.59, -0.49, 2.88], "Si153": [0.92, -0.37, -3.22], "Si162": [2.8, 1.26, -1.45], "Si156": [1.29, -2.77, -1.49], "O193": [2.66, -2.12, -0.94], "Si181": [-1.4, -2.22, -2.39], "Si2": [-3.22, 1.56, 0.46], "Si26": [2.21, -0.64, 3.09], "O228": [-2.33, -1.04, -3.02], "Si8": [4.1, 1.35, 0.47], "Si17": [4.07, -0.59, 1.71]}}], "hydrogen's_vibrations_in_r²SCAN": {"charge": "0", "stretches_with_only_that_bond's_atoms_moving_per_cm": [{"bond": "Si3–H238", "length_angstrom": 1.471, "with_H": {"harmonic": 2280, "anharmonic_fundamental": 2217}, "with_D": {"harmonic": 1641, "anharmonic_fundamental": 1607}}], "harmonic_modes_of_its_H_with_all_other_atoms_held_per_cm": [605, 776, 824, 889, 2202, 2247], "their_zero_point_energy_eV": {"H": 0.468, "D": 0.331}}, "higher_forms_with_the_passivant": {"charge +2": {"HSE06": [{"eV_higher": 0.16, "net_spin_moment_mu_B": 0, "new_bonds_angstrom": {"Si3–H237": 1.6, "Si8–H238": 1.77, "Si14–H237": 1.76, "Si162–H238": 1.53}, "broken_bonds_angstrom": {"Si8–Si162": 2.91}}], "r²SCAN": [{"eV_higher": 0.11, "net_spin_moment_mu_B": 0, "new_bonds_angstrom": {"Si3–H237": 1.59, "Si8–H238": 1.78, "Si14–H237": 1.78, "Si162–H238": 1.53}, "broken_bonds_angstrom": {"Si8–Si162": 2.91}}, {"eV_higher": 0.39, "net_spin_moment_mu_B": 0, "new_bonds_angstrom": {"Si2–O233": 1.84, "Si3–H237": 1.53, "Si3–H238": 1.49}, "broken_bonds_angstrom": {"Si2–Si3": 4.36}}, {"eV_higher": 0.54, "net_spin_moment_mu_B": 0, "new_bonds_angstrom": {"Si3–H237": 1.57, "O221–H238": 1.03}}, {"eV_higher": 0.76, "net_spin_moment_mu_B": 0, "new_bonds_angstrom": {"Si3–H238": 1.52, "O221–H237": 0.99}}, {"eV_higher": 0.87, "net_spin_moment_mu_B": 0, "new_bonds_angstrom": {"Si3–Si14": 2.41, "O120–H238": 0.98, "N130–H237": 1.03}}, {"eV_higher": 0.93, "net_spin_moment_mu_B": 0, "new_bonds_angstrom": {"Si3–Si14": 2.38, "N130–H238": 1.03, "N142–H237": 1.03}}, {"eV_higher": 1.33, "net_spin_moment_mu_B": 0, "new_bonds_angstrom": {"Si3–Si14": 2.4, "O120–H237": 0.99, "O221–H238": 1.04}}, {"eV_higher": 2.13, "net_spin_moment_mu_B": 0, "new_bonds_angstrom": {"Si3–Si14": 2.36, "O221–H238": 1.01, "O232–H237": 0.98}}]}, "charge +1": {"HSE06": [{"eV_higher": 0.04, "net_spin_moment_mu_B": 1, "new_bonds_angstrom": {"Si3–H238": 1.47, "O120–H237": 0.99}}], "r²SCAN": [{"eV_higher": 0.14, "net_spin_moment_mu_B": 1, "new_bonds_angstrom": {"Si3–H238": 1.47, "O120–H237": 1.01}}, {"eV_higher": 0.23, "net_spin_moment_mu_B": 1, "new_bonds_angstrom": {"Si3–H237": 1.48, "O221–H238": 1.05}}, {"eV_higher": 0.38, "net_spin_moment_mu_B": 1, "new_bonds_angstrom": {"Si3–H238": 1.51, "O221–H237": 1.01}}]}, "charge 0": {"r²SCAN": [{"eV_higher": 0.13, "net_spin_moment_mu_B": 0, "new_bonds_angstrom": {"Si3–H237": 1.47, "Si14–H238": 1.51}}, {"eV_higher": 0.63, "net_spin_moment_mu_B": 0, "new_bonds_angstrom": {"Si3–Si12": 2.33, "Si3–H238": 1.48, "Si14–H237": 1.49, "Si24–O120": 1.64}, "broken_bonds_angstrom": {"Si3–O120": 3.4, "Si12–Si24": 3.11}}, {"eV_higher": 0.97, "net_spin_moment_mu_B": 0, "new_bonds_angstrom": {"Si3–Si14": 2.29, "Si3–H237": 1.48, "O232–H238": 0.97}, "broken_bonds_angstrom": {"Si3–O232": 2.48}}]}}, "run_times": ["r²SCAN relaxation in our DFT code, 45 runs (235 to 237 atoms): 60 to 641 s each on 16 vCPUs (AMD EPYC, AMD EPYC 9755, AMD EPYC 9R45, Intel Xeon, Intel Xeon 6975P-C).", "search of the defect's forms with the learned potential PET-MAD, 6 runs (235 to 237 atoms): 184 to 411 s each on 16 vCPUs (AMD EPYC, Intel Xeon).", "r²SCAN single point with a search for lower states in our DFT code, 5 runs (235 to 237 atoms): 93 to 255 s each on 16 vCPUs (AMD EPYC, Intel Xeon).", "r²SCAN rough single points on the proposed forms in our DFT code, 18 runs (235 to 237 atoms): 51 to 203 s each on 16 vCPUs (AMD EPYC, AMD EPYC 9755, Intel Xeon, Intel Xeon 6975P-C).", "relaxations with a learned potential, and not DFT, 15 runs (235 to 237 atoms): 4 to 20 s each on one shared H100.", "HSE06 relaxation in our DFT code, 4 runs (236 to 237 atoms): 244 to 1,183 s each on 16 vCPUs (AMD EPYC, Intel Xeon).", "HSE06 single point with a search for lower states in our DFT code, 2 runs (235 to 236 atoms): 27 to 29 s each on one H200.", "HSE06 relaxation in our DFT code (235 atoms): 21 s on one H200.", "HISS single point with a search for lower states in our DFT code, 2 runs (235 to 236 atoms): 48 to 49 s each on one H200.", "TASK single point with a search for lower states in our DFT code, 2 runs (235 to 236 atoms): 90 to 177 s each on 16 vCPUs (AMD EPYC, Intel Xeon).", "r²SCAN relaxation in our DFT code, 34 runs (236 to 237 atoms): 10 to 22 s each on one H100.", "r²SCAN single point with a search for lower states in our DFT code, 5 runs (237 atoms): 11 to 18 s each on one H100.", "HSE06 relaxation in our DFT code, 5 runs (237 atoms): 14 to 28 s each on one H100.", "HSE06 single point with a search for lower states in our DFT code, 3 runs (237 atoms): 29 to 33 s each on one H100.", "HISS single point with a search for lower states in our DFT code, 3 runs (237 atoms): 43 to 66 s each on one H100.", "TASK single point with a search for lower states in our DFT code, 3 runs (237 atoms): 16 to 30 s each on one H100.", "r²SCAN displacements of hydrogen in our DFT code (237 atoms): 693 s on 16 vCPUs (Intel Xeon 6975P-C).", "HSE06 single point with a search for lower states in our DFT code, 3 runs (237 atoms): 713 to 1,080 s each on 32 vCPUs (Intel Xeon)."]}